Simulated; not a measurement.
{"formula": "Sr5Mn5O13", "space_group": "P4/m", "property": "orbital make-up of the electronic states", "method": {"name": "r²SCAN+U (U = 1.7 eV on Mn), with Löwdin's projections of the states", "program": "our DFT code", "known_error": "In our tests on eleven compounds of Cr to Ni, VASP's U, which acts on other orbitals than our DFT code's, gave the d states 1 to 9 points more of the valence edge, in one made the lowest empty state another band's, and moved the d states' centre up by up to 0.4 eV and the anion's p down by up to 0.6 in the five where those were compared, while another choice of orbitals often changes a share by 10 to 60% of itself."}, "notes": ["Our DFT code projects the states on free atoms' orbitals, made orthogonal by Löwdin's method, and our own script averages over energy, so counts and shares are approximate.", "A shell's centre is the mean energy of the middle 80% of its filled states, over all its element's atoms, and its marks are the means around their 10% and 90% points. Its count includes its share of the bonds, so a formally empty shell has one too.", "What a shell has below the lowest energy that is counted, as in the 2s bands of N, O and F, is left out, so its count can be short.", "Energies are from the valence-band top, and states are counted down to −12 eV. A shell may have gaps between its marks, so its centre is a mean and needn't be a level. Weight in a distant band can pull a mark far out, and the centre too.", "The U lowers the filled states of the shell that it acts on and raises the empty ones, so these figures depend on its size.", "The shares of the highest filled and the lowest empty state are means over any states that are degenerate with them. Those within 0.3 eV can differ, since a flatter band nearby can outweigh that state.", "The rest of the states lies in shells that aren't named, such as most elements' outer s, or in no orbital, as between the atoms. Most metals' empty p shells aren't projected on, so their neighbours' counts and shares take in part of that weight.", "The empty d shell of Sr is projected on for the shares, and not for the counts.", "The d shell of Sr is wide enough to take in part of the neighbours' states, so its weight in the filled states can be too high.", "The remaining notes are on the crystal's structure and ground state.", "In our tests on oxides, the gap in r²SCAN with a U missed measured ones by 0.5 eV on average, and was about as often too wide as too narrow.", "r²SCAN+U can choose the wrong magnetic order, or give one to a crystal that really has none."], "caution": "The crystal's structure or ground state is in some doubt; see the notes after the results.", "structure": {"cell": {"a": 8.622, "c": 3.812}, "sites": [["Sr", "1a", 0, 0, 0], ["Sr", "4j", 0.2177, 0.3846, 0], ["Mn", "1d", 0.5, 0.5, 0.5], ["Mn", "4k", 0.0985, 0.6942, 0.5], ["O", "1c", 0.5, 0.5, 0], ["O", "4j", 0.0877, 0.6677, 0], ["O", "4k", 0.0981, 0.2136, 0.5], ["O", "4k", 0.2901, 0.5728, 0.5]], "relaxed_in": "r²SCAN+U (U = 1.7 eV on Mn)", "starting_structure": "a measured one from the Crystallography Open Database"}, "values": {"filled_shells": {"Mn 3d": {"electrons_per_atom": 4.9, "centre_eV": -3.6, "lower_mark_eV": -5.4, "upper_mark_eV": -0.8}, "O 2p": {"electrons_per_atom": 5.2, "centre_eV": -2.58, "lower_mark_eV": -5.1, "upper_mark_eV": -0.7}}, "shares_within_0.3_eV_of_the_valence_band_top_percent": {"O 2p": 55, "Mn 3d": 37, "Sr 4d": 2, "the rest": 7}, "shares_within_0.3_eV_of_the_conduction_band_bottom_percent": {"Mn 3d": 63, "O 2p": 28, "Sr 4d": 1, "the rest": 8}, "shares_of_the_highest_filled_state_percent": {"O 2p": 51, "Mn 3d": 42, "Sr 4d": 1, "the rest": 7}, "shares_of_the_lowest_empty_state_percent": {"Mn 3d": 66, "O 2p": 23, "Sr 4d": 1, "the rest": 9}}, "ground_state": {"method": "r²SCAN+U", "program": "our DFT code", "energy_above_hull_meV_per_atom": 4, "magnetic_order": "antiferromagnetic"}, "notes_on_the_results": {"notes": ["The remaining notes are on the crystal's structure and ground state.", "The electrons with a U may settle in several states, and this is the lowest that a search found in this cell."]}, "run_times": {"this_property": ["Our DFT code, r²SCAN+U single point with density of states, 2 runs (46 atoms, 4×4×4 k-mesh, 9×9×9 k-mesh for the density of states, spin-polarised): 8.6 to 11 min each on 16 vCPUs (AMD EPYC).", "Of these, the runs added for the analysis of the shells (methods run: r²SCAN+U) used 2.3 vCPU-hours.", "Of these, the runs added for the analysis of the band edges (methods run: r²SCAN+U) used 2.8 vCPU-hours.", "A calculation may also rest on runs that weren't added for it."]}}